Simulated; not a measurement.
{"formula": "Er2Mn3Si5", "space_group": "P4/mnc", "property": "Bader charges", "method": {"name": "r²SCAN, with Bader's analysis of the density", "program": "our DFT code", "known_error": "In our tests on ten compounds of lanthanides with 4f in the core, our DFT code's charge on the lanthanide was 0.03 to 0.08 e higher than VASP's, and no other element's differed by more."}, "notes": ["Sites are numbered by element in the order of the structure's list, and are given only where an element's atoms differ by 0.05 e or more.", "A Bader charge is not an oxidation state: in a salt it's usually smaller, and in an alloy it also counts how the atoms share the space.", "Our own script averages the atoms' charges, and gives any maximum of the density on a bond between two like atoms of a non-metal or metalloid to those atoms.", "Electrons between the atoms, as in an electride, count as an atom's unless the density has a maximum there.", "The remaining notes are on the crystal's structure and ground state.", "Er is calculated as trivalent, with its 4f electrons held in the core, so their moment and levels are left out. Its PAW file is pslibrary's, regenerated with an added f projector that was set by agreement with VASP.", "r²SCAN can give a metal moments that are too large, or that the real one lacks, and can choose the wrong order."], "caution": "The crystal's structure or ground state is in some doubt; see the notes after the results.", "values": {"mean_charges_e": {"Er": 1.54, "Mn": 0.11, "Si": -0.68}, "charges_of_unlike_sites_e": {"Mn1": 0.07, "Mn2": 0.13, "Si1": -0.87, "Si2": -0.6, "Si3": -0.66}, "mean_basin_volumes_Å3": {"Er": 14.8, "Mn": 12.2, "Si": 17.1}}, "structure": {"cell": {"a": 10.553, "c": 5.455}, "sites": [["Er", "8h", 0.0742, 0.24, 0], ["Mn", "4d", 0, 0.5, 0.25], ["Mn", "8h", 0.3612, 0.618, 0], ["Si", "4e", 0, 0, 0.2258], ["Si", "8g", 0.1755, 0.6755, 0.25], ["Si", "8h", 0.1827, 0.4785, 0]], "relaxed_in": "r²SCAN", "starting_structure": "a measured one from the Crystallography Open Database"}, "ground_state": {"method": "r²SCAN", "program": "our DFT code", "energy_above_hull_meV_per_atom": 0, "magnetic_order_without_4f_moments": "ferrimagnetic", "kind_of_order_is_decided_in_this_method": false}, "notes_on_the_results": {"notes": ["The remaining notes are on the crystal's structure and ground state.", "Learned potentials relaxed some other structures of this formula and put them higher, and DFT didn't calculate them, so one may still be lower.", "The magnetic order is undecided, since the lowest states are too close to rank with confidence.", "In its magnetic order, a distortion shifts atoms by up to 0.06 Å, which is averaged out in the structure that is given."]}, "run_times": {"this_property": ["Our DFT code, r²SCAN single point with Bader charges (40 atoms, 192 k-points, spin-polarised): 4.0 min on 16 vCPUs (Intel Xeon)."]}}